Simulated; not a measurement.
{"formula": "BaAuBi", "space_group": "I4_1md", "property": "electric field gradients and quadrupole couplings", "method": {"name": "r²SCAN+rVV10", "program": "dft", "known_error": "These runs use's own PAW data, which differ from the ground state's."}, "notes": ["Spin–orbit coupling is left out, which can move the gradients at and beside Au and Bi. In our tests it moved some heavy elements' by next to nothing, and Bi's in Bi₂Se₃ by over half."], "caution": "Some of these results are doubtful; see the notes after them.", "structure": {"cell": {"a": 4.807, "c": 16.996}, "sites": [["Ba", "4a", 0, 0, 0], ["Au", "4a", 0, 0, 0.4177], ["Bi", "4a", 0, 0, 0.5838]], "relaxed_in": "r²SCAN+rVV10", "starting_structure": "a calculated one from the Alexandria database"}, "values": {"sites": {"Ba": {"Vzz_1e21_V_per_m2": 3.34, "asymmetry": 0.95, "isotope": "137Ba", "quadrupole_coupling_size_MHz": 19.0, "highest_NQR_line_MHz": 10.9}, "Au": {"Vzz_1e21_V_per_m2": 38.8, "asymmetry": 0.0, "isotope": "197Au", "quadrupole_coupling_size_MHz": 513, "highest_NQR_line_MHz": 256}, "Bi": {"Vzz_1e21_V_per_m2": -57.3, "asymmetry": 0.2, "Vzz_axis": "at right angles to c", "isotope": "209Bi", "quadrupole_coupling_size_MHz": 585, "highest_NQR_line_MHz": 97.2}}}, "ground_state": {"method": "r²SCAN+rVV10", "program": "dft", "energy_above_hull_meV_per_atom": 64, "magnetic_order": "none"}, "notes_on_the_results": {"notes": ["The gradients are for atoms at rest. Vzz is the tensor's principal value of largest size. A coupling is the size of eQVzz/h, for the isotope's tabulated quadrupole moment Q (Stone, IAEA, INDC(NDS)-0833, 2021, and for Bi arXiv:2503.19488).", "By Löwdin's projections in the DFT code, Bi's p orbital along the axis of Vzz holds 1.41 electrons, and the two across it 1.21 each on average. These counts move charge from anions to cations, so they compare only between sites with like neighbours, and to about 0.03 electron. In our tests such counts followed large changes of a gradient, but not always those of about 10%.", "The gradient at Au is less sure than the known error says. Those of linear gold(I) were 11 to 38% too small, and those of square-planar gold(III) up to 1.9 mm/s off, most of all where the measured one is near zero.", "At Ba and Au, a coarser mesh of k-points may change the gradient by up to a quarter, or by 0.04 × 10²¹ V/m² where it is small.", "Where the asymmetry is near 1, Vzz's sign and axis say little.", "The remaining notes are on the crystal's structure and ground state.", "The crystal lies 64 meV per atom above another structure of this formula, in space group P6_3/mmc."]}, "run_times": {"this_property": ["r²SCAN+rVV10 single point with electric field gradients (6 atoms, 2,304 k-points): 1.8 min on 4 vCPUs (Intel Xeon).", "r²SCAN+rVV10 single point with electric field gradients on a coarser k-mesh as a check (6 atoms, 1,125 k-points): 30 s on 4 vCPUs (Intel Xeon).", "r²SCAN+rVV10 single point (6 atoms, 400 k-points): 47 s on 4 vCPUs (Intel Xeon).", "Together these used 12 vCPU-minutes."]}}